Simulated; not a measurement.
{"formula": "K3Tl3ZrO8", "space_group": "R-3m", "property": "effective masses", "method": {"name": "r²SCAN without spin–orbit coupling or phonons, as the bare bands' conductivity masses, averaged over each edge's carriers at 300 K", "program": "The DFT code and BoltzTraP2 26.3.1", "known_error": "In our tests against HSE06 with spin–orbit coupling, r²SCAN's mean masses were 8% off for the electrons of 12 semiconductors and 13% off for the holes of nine, which were mostly too light."}, "notes": ["A carrier's mass is the harmonic mean over directions.", "The distance to the next band is the least at one k-point, among the states within 0.1 eV of the edge.", "Coordinates of k are in the reciprocal axes of the conventional cell.", "The remaining notes are on the crystal's structure and ground state.", "The gap in r²SCAN is typically 20 to 30% too narrow, by our tests."], "structure": {"cell": {"a": 6.751, "c": 18.828}, "sites": [["K", "9d", 0.5, 0, 0.5], ["Tl", "9e", 0.5, 0, 0], ["Zr", "3a", 0, 0, 0], ["O", "6c", 0, 0, 0.2717], ["O", "18h", 0.1533, 0.8467, 0.0612]], "relaxed_in": "r²SCAN", "starting_structure": "a calculated one from the Alexandria database"}, "values": {"electron_mass_mₑ": 0.36, "electron_masses_by_direction_mₑ": {"in the ab plane": 0.3, "along c": 0.63}, "electron_density_of_states_mass_mₑ": 0.37, "effective_density_of_conduction_states_at_300_K_per_cm3": 5.7e+18, "conduction_bottom_at": "Γ", "distance_to_the_next_conduction_band_eV": 1.81, "hole_mass_mₑ": 2.1, "hole_masses_by_direction_mₑ": {"in the ab plane": 1.6, "along c": 5.6}, "hole_density_of_states_mass_mₑ": 2.2, "effective_density_of_valence_states_at_300_K_per_cm3": 8.3e+19, "valence_top_at": "zone-boundary point k = (0, 0, 1.5)", "distance_to_the_next_valence_band_eV": 0.05}, "ground_state": {"method": "r²SCAN", "program": "dft", "energy_above_hull_meV_per_atom": 60, "magnetic_order": "none"}, "run_times": {"this_property": ["r²SCAN single point with band energies, 2 runs (15 atoms, 50 k-points): 15 s (bands at 33 k-points) and 16 s (bands at 32 k-points) on 4 vCPUs (Intel Xeon).", "r²SCAN single point with band energies, 4 runs (15 atoms, 50 k-points): from 12 s (bands at 89 k-points) to 15 s (bands at 320 k-points) on 16 vCPUs (Intel Xeon), summing to 55 s.", "BoltzTraP2, band interpolation and Boltzmann transport (15 atoms, 5 bands, 269 irreducible k-points): 15 s on 4 vCPUs (AMD EPYC).", "Together these used 18 vCPU-minutes."]}}